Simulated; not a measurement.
{"fragment": "MoF6", "formula": "MoF6", "covered_by": "I*, 7 in the cell, or 5.2 a nm²", "face": "Mo₃Si(110)", "about": "Part of a network of reactions for the thermal atomic layer deposition of Mo3Si on itself. The slab was cut from the crystal at rev-vdW-DF2's lattice (a = 4.891 Å), and is 6.7 Å thick, with its lowest 44% of atoms held and Si outermost. In rev-vdW-DF2 it had the lowest surface energy of 15 endings of 5 low-index faces that aren't polar, each in its smallest cell, at chemical potentials midway between those of the film's equilibria with its two neighbouring solids. In rev-vdW-DF2's tests of this slab with Cl, CO and an adatom, a finer k-mesh than the energies' moved an energy of adsorption by up to 0.008 eV (0.5%), a wider cell (where the site was the same) by 0.005 eV (0.3%), and more held layers by 0.05 eV (3.1%), where the percentages are of those energies' mean size.", "method": "Plane-wave PAW DFT in our DFT code. rev-vdW-DF2 made the structures and vibrations, from starts that learned potentials proposed, and r²SCAN+rVV10, optB88-vdW and RPBE are single points on those structures. optB88-vdW is close kin to rev-vdW-DF2, so their agreement shows little. RPBE has no dispersion, so it binds large fragments too weakly, to the slab and to each other. A star marks what is adsorbed. Energies are electronic, with no zero-point energy unless they say so. PET-MAD ran with D3 dispersion. The slab is Mo48Si24, with its lowest 32 atoms held, in a cell of 1.35 nm² by 25 Å, with a dipole correction. Its k-mesh is 2×2 shifted for structures and 3×3 shifted for energies, which are extrapolated from a Gaussian smearing of 0.2 eV. Each energy had a search for lower electronic states. rev-vdW-DF2's also tested for a magnet, and the other methods have spin only where it found one. In a bond or a structure the slab's atoms are marked (s) and the layer's (l), and z is from the slab's highest atom under the layer alone. Atoms count as bonded within 1.22 times the sum of their covalent radii plus 0.1 Å, and hollows of different stacking aren't told apart. Wavenumbers are with the slab held still, so by the reduced mass the stretch of a bond to one of its atoms is too low, by up to about half where that atom is much the lighter. The layer is held still too, so the stretch of a heavy atom's bond to one of its light atoms can be several times too low. The layer's copies are spectators, and whatever the equation names is added to them. Every structure has that same count, which stay whole on the slab but are arranged anew, and its energy is taken against the layer alone, as its own search arranged it, which needn't be the lowest way. What is added can squeeze the spectators into the rest of a small cell, which can cost more than on a wide face at this coverage. Only a metal atom that is added, bare or in a complex, may bond to spectators, and not if one of its ligands is their like. Any other bond to one counts as another species, and so as another step. Whether such a layer would form, or last at a process's temperature, isn't tested here.", "the_layer_alone_in_rev-vdW-DF2": {"copies_by_their_bonds": {"I to 1 Mo and 1 Si": 7}}, "known_errors": ["Against 9 binding energies of H, O and small molecules on Ru, Rh and Ir, derived from measurements, the mean absolute error was 0.33 eV (29% of the mean size) in rev-vdW-DF2, 0.49 (43%) in r²SCAN+rVV10, 0.33 (29%) in optB88-vdW and 0.29 (25%) in RPBE. In rev-vdW-DF2, all of them were too strong. RPBE's error is mostly that of NH₃ and two alkanes, which it binds too weakly or not at all. In rev-vdW-DF2, 7 differences between them of over 0.2 eV (0.61 on average) were 25% off, and 100% had the right sign. So rev-vdW-DF2 missed our pass mark (0.2 eV and 25%, with differences under 50% off and 85% right in sign). Trends between faces are barely tested. No measured case had a halogen, a precursor or a large ligand, or was on Mo or a compound.", "In all 26 whole reactions that were checked against tabulated enthalpies (of metal halides, carbonyls and RuO₄), all four methods put the way from the gaseous precursor to the film too far uphill, by a mean 1.6 to 1.9 eV a molecule (47% to 57% of the mean size). Their spread doesn't show this error, and how it's shared among the steps is unknown.", "That check is of clean faces. Among spectators only two values were checked, water's binding among O on Ru and CO's barrier to burning among O on Rh (with 0.44 of a layer, against the measured 0.5), and the mean absolute error was 0.18 eV (20% of the mean size) in rev-vdW-DF2, 0.33 (37%) in r²SCAN+rVV10, 0.18 (21%) in optB88-vdW and 0.27 (30%) in RPBE. These are too few for a pass.", "A lower arrangement may exist. A fragment that is no step's reactant has seldom had such a start.", "Of 161 random states and tops on covered faces, a search twice as long from another seed found one lower by over 0.1 eV for 29 (18%), by 1.12 eV at most, and only a higher one for 25. It found one for 1 of the 2 that had none.", "In 14 random cases with no spin in the narrower cells, VASP's r²SCAN+rVV10 gave the saddles' heights over their two ends within 0.008 eV of this program's on average (1.0% of their mean size), and 0.04 eV at worst."], "search": "The learned potential PET-MAD relaxed 56 starts, and then 32 changes to the lowest. The starts brought the free molecule down onto the layer or into a hole in it, or took its poses from the clean face, so a lower form may lie behind a barrier. Another learned potential relaxed the lowest again. DFT relaxed 5 of the proposed structures.", "reaction": "MoF6(g) → MoF6*", "its_energy_eV": {"covered": {"rev-vdW-DF2": -1.62, "r²SCAN+rVV10": -2.19, "optB88-vdW": -1.88, "RPBE": -0.42, "range": "1.77 eV, 116% of their mean size (0.57 eV without RPBE)", "signs": "agree"}, "clean": {"rev-vdW-DF2": -1.98, "r²SCAN+rVV10": -2.59, "optB88-vdW": -2.22, "RPBE": -1.26}}, "rise_from_the_clean_face_eV": {"rev-vdW-DF2": 0.35, "r²SCAN+rVV10": 0.4, "optB88-vdW": 0.34, "RPBE": 0.84, "range": "0.50 eV, 104% of their mean size (0.06 eV without RPBE)", "signs": "agree"}, "in_rev-vdW-DF2": {"bonded": "F to 1 Mo; F to 1 Si", "bonded_on_the_clean_face": "F to 1 Si (×2); F to 1 Mo", "bonds_to_the_slab_Å": {"F5–Mo(s)": [2.14], "F7–Si(s)": [1.78]}, "own_bonds_Å": {"Mo1–F2": 1.86, "Mo1–F3": 1.86, "Mo1–F4": 1.88, "Mo1–F5": 2.04, "Mo1–F6": 1.86, "Mo1–F7": 2.16}, "bader_charge_e": -1.3, "bader_charges_e": {"Mo1": 2.63, "F2": -0.6, "F3": -0.57, "F4": -0.58, "F5": -0.72, "F6": -0.62, "F7": -0.84}, "work_function_eV": {"the_layer_alone": 4.86, "with_it": 5.39}, "moment_of_the_cell_μB": 1.38, "to_the_nearest_spectators_Å": ["F6–I(l) 3.08", "F2–I(l) 3.10", "F5–I(l) 3.26"], "structure_Å": "Mo1 0.00 0.00 3.28; F2 0.69 1.72 3.46; F3 1.21 -0.90 4.38; F4 -1.22 0.17 4.70; F5 1.18 -0.08 1.62; F6 -0.81 -1.52 2.57; F7 -1.32 0.89 1.83; Mo(s) 1.15 0.10 -0.52; Si(s) -1.22 1.08 0.07; I(l) 0.07 -4.44 2.10; I(l) -0.06 4.40 2.09; I(l) 4.04 1.43 2.08"}, "run_times": ["a search for a fragment's layers with the learned potential PET-MAD (84 atoms): 1,198 s on 16 vCPUs (AMD EPYC).", "anneals by molecular dynamics, and relaxations with a learned potential, and not DFT (79 atoms): 34 s on one shared H100.", "relaxations with a learned potential, and not DFT, 2 runs (79 to 86 atoms): 1 to 3 s each on one shared H100.", "rev-vdW-DF2 relaxation of a slab in our DFT code, 9 runs (79 to 86 atoms): 76 to 1,566 s each on 16 vCPUs (AMD EPYC, Intel Xeon).", "rev-vdW-DF2 single point on a slab in our DFT code, with a search for lower electronic states, 5 runs (79 to 86 atoms): 55 to 465 s each on 16 vCPUs (AMD EPYC).", "a search for a fragment's poses with the learned potential PET-MAD (79 atoms): 708 s on 16 vCPUs (AMD EPYC).", "a search for a fragment's poses among spectators with the learned potential PET-MAD (86 atoms): 373 s on 16 vCPUs (Intel Xeon).", "r²SCAN+rVV10 single point on a slab in our DFT code, with a search for lower electronic states, 2 runs (79 to 86 atoms): 261 to 1,832 s each on 16 vCPUs (AMD EPYC, Intel Xeon).", "optB88-vdW single point on a slab in our DFT code, with a search for lower electronic states, 2 runs (79 to 86 atoms): 75 to 576 s each on 16 vCPUs (AMD EPYC).", "RPBE single point on a slab in our DFT code, with a search for lower electronic states, 2 runs (79 to 86 atoms): 43 to 1,199 s each on 16 vCPUs (AMD EPYC, Intel Xeon).", "rev-vdW-DF2 force constants of an adsorbate by finite differences in our DFT code, 2 runs (86 atoms): 501 to 677 s each on 16 vCPUs (AMD EPYC)."]}